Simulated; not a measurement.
{"formula": "V2O3", "space_group": "R-3c", "property": "the elastic constants, and the bulk, shear and Young's moduli, in a hybrid", "method": {"name": "small strains in a hybrid, starting from the crystal as relaxed in HSEsol", "program": "dft", "run_in": "HSEsol", "as_run": ["The DFT code strained the relaxed crystal in HSEsol. Its stresses aren't corrected for its coarse k-mesh, since r²SCAN may not hold this insulator's state."], "in_general": "The crystal is strained slightly along each independent direction, in the hybrid that relaxed it and its own magnetic order. Each cell's atoms are relaxed on a coarse k-mesh, and r²SCAN's change of stress on a fine one corrects for that, except in a magnetic or correlated insulator, or where a strain nearly closes r²SCAN's gap. The moduli are Hill's means at 0 K. The DFT code relaxes the crystal and each strained cell's atoms, and gives the stresses. Our own scripts combine them and fit the constants."}, "caution": "Some of these results are doubtful; see the notes after them.", "structure": {"cell": {"a": 4.961, "c": 13.789}, "sites": [["V", "12c", 0, 0, 0.1507], ["O", "18e", 0.306, 0, 0.25]], "relaxed_in": "HSEsol", "starting_structure": "a measured one from the Crystallography Open Database"}, "values": {"bulk_modulus_in_GPa": 240, "shear_modulus_in_GPa": 101, "Young's_modulus_in_GPa": 266}, "notes_on_the_results": {"notes": ["The DFT code strained the relaxed crystal in HSEsol. Its stresses aren't corrected for its coarse k-mesh, since r²SCAN may not hold this insulator's state.", "Elastic constants in GPa (atoms relaxed under strains of about 1%, x along a and y in the plane of a and b, averaged over magnetic domains): C₁₁ = 366, C₁₂ = 162, C₁₃ = 183, C₃₃ = 373, C₄₄ = 107, C₁₄ = −11.9.", "A polycrystal, by Hill's mean: bulk modulus 240 GPa, shear modulus 101 GPa, Young's modulus 266 GPa, Poisson's ratio 0.32."]}, "run_times": {"this_calculation": ["HSEsol relaxation in a fixed cell for the elastic constants, 9 runs (20 atoms, 75 k-points, spin-polarised): from 11 min (4 steps) to 96 min (7 steps) on 16 vCPUs, summing to 5.5 h."]}}